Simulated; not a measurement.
{"material": "amorphous Nb₀.₉Si₀.₁O₂.₄₅ on monolayer MoSe₂", "family": "amorphous insulators on monolayer channels", "design": {"channel": "MoSe2", "host": "Nb", "guest": "Si", "share": 0.1, "nitrogen": 0}, "what": "band alignment of amorphous Nb₀.₉Si₀.₁O₂.₄₅ and monolayer MoSe₂, as the mean of 15 stacks", "method": "A stack is periodic, with one perfect trigonal prismatic sheet of 12 formula units between the two faces of a film of the insulator. The film was melted and quenched alone by the learned potential PET-MAD, with every mass set to 25 u, and four hydrogens on each face, which extra anions balance (two H₂O in an oxide). Restraints kept it within 21 Å, the anions apart, and each hydrogen on an anion near its face. That potential, with D3's dispersion, laid the sheet on the film and set the stack's height. Then r²SCAN+rVV10 relaxed its atoms for up to about eight steps at Γ, and r²SCAN at one other k-point lined up the sheet and the film's middle by the potentials at their atoms. The insulator's edges are medians over 6 cells of the glass alone, which PET-MAD quenched and r²SCAN relaxed. They are from PBE0 with 1/ε∞ of exact exchange, in one snapshot of PET-MAD's zero-point and 300 K vibrations. The sheet is cut from the 2H crystal, as r²SCAN+rVV10 relaxes that. Its edges are the free sheet's in HSE06, each moved as spin–orbit coupling moves r²SCAN's. The code is our DFT code, but for the crystal, the spin–orbit shifts and the glass's ε∞, which are VASP's. VASP is version 6.6.1, in our patched build r9 for the channel, and our patched build r10 for the permittivity. Stacks and cells of the glass are tested by their structures, with limits of our own, and those that fail are left out of the means. A stack fails if its film flew apart in the melt, if its film is polarised, if it holds a molecule of N₂, or if it partly crystallised. A cell of the glass fails for either of the last two reasons, and also counts as partly crystallised if neighbouring cations' bond-order vectors q₆ overlap by over 0.5 on average. One with a bond between two anions is also run in r²SCAN on 2×2×2 k-points, and fails unless it has a gap of at least 0.5 eV there. Any that fail several tests are counted under only one. The method's own check against measurements was made without these tests. A film counts as polarised if its ions' formal charges, such as −2 for O, add up to a dipole of over 15 e Å, or if its potential varies by over 1 eV with depth. That potential is r²SCAN's at the atoms, less the bulk glass's, averaged over each of six layers 3 Å deep, and without the part that the two surfaces share in the median of this design's films. In 4 of the 6 cells of the glass that count, the conduction edge passes over a different number of empty levels in the snapshot than at rest, so its shift with the vibrations is partly a change of level. PET-MAD gives forces in two ways, as the gradient of its energy and by a quicker direct prediction, which needn't agree with it. The glass alone was quenched with the gradient. The stacks, and the glasses in the method's own check against measurements, were quenched with the direct forces. The optical permittivity is from r²SCAN in VASP.", "check_against_measurements": {"summary": "This method failed its check, against 20 barriers for holes by photoemission on MoS₂ and WS₂ of one or more layers. A change of insulator was 1.31 eV off (root mean square), where 0.5 was allowed and predicting no change gives 1.28. The values were 1.0 eV off, and the worst, one each of TiO₂ and ZnO, 2.5 eV. Three changes of channel on silica were 0.95 eV off, against 0.57. Six conduction edges by internal photoemission were from 0.4 eV too low to 1.4 eV too high. These figures are from before hydrogen was tethered to the anions in the melt. The channel's gap, which the barrier for electrons subtracts, is unchecked, as are the density, the permittivity and the bonds.", "properties": {}}, "caveats": ["A stack has a gap if r²SCAN gives it over 0.3 eV at its one k-point. The others are averaged in, and the mean is unsound if they are the majority.", "By our own rule, a cell is partly crystallised if its cations' strongest Bragg peak is over half a perfect crystal's. Glassy ones have 0.15 to 0.4 of it, and some lie between.", "The hybrid's gaps of these glasses can miss those of real films by about 2 eV either way. Silica's is 9.9 eV against a measured 8.9 (Afanas'ev and Stesmans, 2000).", "The quick quench leaves defects in some films, such as molecules of water, or silicon with under four anions."], "caution": "Some of these results are doubtful; see the notes after them.", "percent_of_stacks_with_a_gap": 100.0, "channel_gap_ev": 1.799, "values": {"electron_barrier_ev": -0.124, "hole_barrier_ev": 3.325, "insulator_gap_ev": 5.0, "density_g_cm3": 3.742, "optical_permittivity": 3.997}, "standard_errors_of_sampling": {"electron_barrier_ev": 0.112, "hole_barrier_ev": 0.096, "insulator_gap_ev": 0.079, "density_g_cm3": 0.073, "optical_permittivity": 0.045}, "standard_deviation_between_stacks_ev": 0.334, "with_the_glass_edges_from": {"r2scan": {"electron_barrier_ev": -0.759, "hole_barrier_ev": 2.414}, "hse06": {"electron_barrier_ev": -0.431, "hole_barrier_ev": 3.116}, "dielectric_dependent_pbe0_at_rest": {"electron_barrier_ev": -0.077, "hole_barrier_ev": 3.509}}, "tests_of_the_structures": {"stacks": {"calculated": 16, "passed": 15, "polarised": 1}, "cells_of_the_glass": {"calculated": 6, "passed": 6}}, "estimate_for_four_sheets": {"how": "No such stack was calculated. Four free sheets' edges are placed by the potentials at their outermost sheet's atoms, in the monolayer's line-up. They are from a 6×6 k-mesh, which can widen the gap by about 0.1 eV.", "electron_barrier_ev": -0.085, "hole_barrier_ev": 3.546, "channel_gap_ev": 1.539}, "definitions": "The barrier for holes is the channel's valence edge less the insulator's, and that for electrons is the insulator's conduction edge less the channel's. By our own rule, the glass's valence edge passes over one filled level for every 20 anions, which in oxides usually puts it 0.2 to 0.7 eV under the highest, and with nitrogen can put it further. Its conduction edge passes over up to as many empty levels that are spread over fewer than ten atoms.", "notes_on_the_results": {"caveats": ["The barriers rest on the dipoles of the film's faces, which the potential and the assumed amount of hydrogen set, and the standard errors leave that out. The potential feels no long-range field, and nothing keeps a film unpolarised. So a stack's barriers are for the film's middle, between faces whose own can differ by up to 1 eV in the stacks that count. An insulator that is grown on a sheet may meet it quite differently, and its screening of the sheet's gap isn't included."]}, "run_times": ["r²SCAN and HSE06 on the channel in our DFT code, 2 runs (3 to 12 atoms): 10 to 58 s each on 16 vCPUs (AMD EPYC).", "melt and quench of the film with PET-MAD, 16 runs (126 atoms): 2,004 to 3,536 s each on 4 vCPUs (AMD EPYC).", "relaxation of the sheet on the film with PET-MAD and D3, 16 runs (162 atoms): 391 to 1,200 s each on 4 vCPUs (AMD EPYC).", "r²SCAN+rVV10 relaxation of the stack in our DFT code, 16 runs (162 atoms): 89 to 270 s each on 16 vCPUs (AMD EPYC, Intel Xeon).", "melt, quench and vibrations of the glass with PET-MAD, on its energy's gradient, 6 runs (100 atoms): 3,051 to 4,441 s each on 4 vCPUs (AMD EPYC).", "r²SCAN relaxation of the glass in our DFT code, 6 runs (100 atoms): 142 to 610 s each on 16 vCPUs (AMD EPYC, Intel Xeon).", "levels of the glass in our DFT code, once with HSE06 and twice with dielectric-dependent PBE0, 6 runs (100 atoms): 265 to 625 s each on 16 vCPUs (AMD EPYC, Intel Xeon)."]}